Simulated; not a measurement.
{"stack_from_the_bottom_up": "N-terminated TiN(111) | Cu(111)", "subject": "The electrical resistance and the adhesion of a clean, sharp join of two conductors, as at the floor of a via in a chip's wiring.", "series": ["Sharp joins of Cu and TiN (what changes is their faces or their orientation, and with those the strains of the match)", "Sharp joins with N-terminated TiN(111) (what changes is the other conductor, and with it the match of the lattices)", "Sharp joins with Cu(111) (what changes is the other conductor, and with it the match of the lattices)"], "method": {"structure": "Plane-wave PAW r²SCAN in our DFT code, at 0 K, with a smooth cutoff centred on 510 eV and no spin–orbit coupling. The slab has 146 atoms and 71 Å², with vacuum beyond it and a dipole correction. Its crystals share one plane lattice, at which each bulk was relaxed along the normal. Each lead's outer planes keep that bulk's spacing, and the upper ones move as one block. The rest was relaxed with 12 k-points in the plane and 0.2 eV of Gaussian smearing, without spin.", "search": "The learned potentials PET-MAD-XS and PET-MAD proposed forms, in 360 relaxations and short anneals. Those varied each crystal's translation and twin, and the number of each lead's atoms at its face (by whole formula units), which come from or go to its bulk. 2 of 2 independent searches ended within 0.01 J/m² of PET-MAD's lowest. r²SCAN relaxed 8 forms, and the lowest that kept both leads' crystals whole is given. The faces, their terminations and orientation, and the repeat were chosen, and not searched. The interfaces were kept sharp, so mixing and reaction weren't tried.", "resistance": "Landauer transmission at zero bias between two semi-infinite perfect crystals, from plane-wave PAW DFT in our DFT code, in r²SCAN, PBEsol and LAK (the meta-GGA of Lebeda, Aschebrock and Kümmel), all on one structure. The junction's potential comes from a slab of 283 atoms, with about 15 Å or more of each crystal, k-points that span 38 Å or more, a Gaussian smearing of 0.1 eV and no search for lower electronic states. Each crystal's potential comes from a bulk run of its own. The plane waves fade out smoothly around 510 eV in r²SCAN, 480 eV in PBEsol and 570 eV in LAK. The conductance per area, G, is averaged over the electrons' energies at 300 K, with the atoms at rest, and is summed over 74 inequivalent k-points in r²SCAN, on a fixed mesh of 12×12. With G₁ and G₂ the perfect crystals' ballistic conductances, the specific resistance is 1/G − (1/G₁ + 1/G₂)/2, a formula that takes the arriving electrons' directions to be randomised. 1 fΩ m² is 10⁻¹⁵ Ω m².", "adhesion": "The work of adhesion parts two materials. A bare lead is left with a perfect, pure face, for which any atoms come from or go to its bulk. Each half keeps the stack's plane lattice, and was shaken and relaxed by r²SCAN, with no search for reconstructions. The energies are single points with 28 k-points and 0.15 eV of smearing, extrapolated to none, each with a search for lower electronic states, which tries other magnetic orders in r²SCAN only. PBEsol and RPBE use r²SCAN's structures, scaled evenly to their own mean volume of the two leads."}, "checks_and_errors": {"resistance": "This method missed its lab check. On sharp joins of 27 pairs of elemental metals, the main method differed from the resistances measured in cold, mostly sputtered multilayers by a factor of 1.8 on average, with 16 too high, and several off by over threefold. A magnet counted by a quarter of the sum of its two spins' resistances. Without the 4 pairs that mix most in those samples the mean factor was 1.6. Where two pairs' measurements differ by over 75%, it ordered them rightly 83% of the time. Through a layer of h-BN it was many orders of magnitude under the one measurement, whose transferred sheet may not have been in clean contact. We found no usable measurement for a conducting liner, a residue or a compound's join. As a second code, SIESTA with TBtrans repeated 88 of our smaller junctions in PBEsol, on the same structures and by the same formula. Of those, 53 had a liner or residue, and 81 were drawn at random. It gave no result on 2 more. It hadn't finished 2 more. Our DFT code's whole resistance differed from SIESTA's by a median 1.9%, and by at most 17%.", "adhesion": "Works of adhesion missed our lab check, on 12 similar pairs, nearly all with Cu. Clean cells at 0 K differed from the measurements, most of which were made hot, by 99% of their size on average (10 too high).", "our_tests_of_these_stacks": "In 12 stacks, longer leads with refined k-points moved the resistance by under 4%, but by 9% through graphene. In eight, denser k-points moved the work by under 1%. Relaxing 4 Å more of each lead moved the work by up to 3%, and the resistance by up to 4% in six joins and by 5, 9 and 21% through three crystalline films. In 12 joins drawn at random, a search of twice the effort from another seed found a form over 0.01 J/m² lower once, by 0.02 J/m². Another orientation can change both values far more. ", "limits": "A real join is often rough, mixed or contaminated. A small repeat has no widely spaced misfit dislocations, and fixes the crystals' orientation and strain."}, "layers_in_r²SCAN": {"lower TiN": {"crystal": "rock salt", "surface_cells": 9, "principal_strains_in_the_plane_percent": [0.8, 0.8], "strain_along_the_normal_percent": -0.5}, "upper Cu": {"crystal": "fcc", "surface_cells": 13, "principal_strains_in_the_plane_percent": [-0.8, -0.8], "strain_along_the_normal_percent": 0.5, "least_angle_between_its_closest_rows_of_metal_atoms_and_those_of_the_crystal_below_deg": 14}, "atoms_added_to_the_lower_and_the_upper_lead's_perfect_face": [0, 0]}, "resistance": {"by_method": {"r²SCAN": {"specific_resistance_fOhm_m2": 1.73, "conductance_per_fOhm_m2": 0.3915, "perfect_crystal's_ballistic_conductance_per_fOhm_m2": {"lower TiN": 1.32, "upper Cu": 1.11}, "percent_of_channels_reflected": {"lower TiN": 70.4, "upper Cu": 64.9}, "percent_that_must_reflect_for_want_of_a_channel_at_the_same_wavevector_of_this_cell": {"lower TiN": 16.0, "upper Cu": 0.0}, "change_in_the_resistance_on_every_other_k_point_percent": 0.6}, "PBEsol": {"specific_resistance_fOhm_m2": 1.53, "conductance_per_fOhm_m2": 0.4241, "perfect_crystal's_ballistic_conductance_per_fOhm_m2": {"lower TiN": 1.32, "upper Cu": 1.11}, "percent_of_channels_reflected": {"lower TiN": 67.9, "upper Cu": 61.9}, "percent_that_must_reflect_for_want_of_a_channel_at_the_same_wavevector_of_this_cell": {"lower TiN": 16.0, "upper Cu": 0.0}, "change_in_the_resistance_on_every_other_k_point_percent": 0.7}, "LAK": {"specific_resistance_fOhm_m2": 1.83, "conductance_per_fOhm_m2": 0.3757, "perfect_crystal's_ballistic_conductance_per_fOhm_m2": {"lower TiN": 1.32, "upper Cu": 1.11}, "percent_of_channels_reflected": {"lower TiN": 71.6, "upper Cu": 66.3}, "percent_that_must_reflect_for_want_of_a_channel_at_the_same_wavevector_of_this_cell": {"lower TiN": 16.0, "upper Cu": 0.0}, "change_in_the_resistance_on_every_other_k_point_percent": 0.6}}, "range_across_methods_as_percent_of_their_mean": 17.9, "what_it_adds_to_a_via_of_10_by_10_nm_in_r²SCAN_ohm": 17.3, "specific_resistance_if_the_join_scattered_every_electron_at_random_from_r²SCAN's_leads_fOhm_m2": 0.827}, "adhesion": {"lower TiN | upper Cu": {"work_of_adhesion_J_m2": {"r²SCAN": 1.87, "PBEsol": 2.2, "RPBE": 0.97}, "work_functions_of_the_parted_faces_in_r²SCAN_eV": {"lower half": 6.76, "upper half": 4.89}}}, "the_last_work_in_two_codes_by_r²SCAN_on_the_relaxation's_k_points_J_m2": {"VASP": 1.9, "our DFT code": 1.86}, "other_low_forms": [{"r²SCAN_energy_over_the_given_form_J_m2": 0.016, "r²SCAN_specific_resistance_fOhm_m2": 1.72}], "bonds_and_charges_in_r²SCAN": {"lower TiN | upper Cu": {"spacing_of_the_two_first_layers_A": 1.76, "their_ranges_of_heights_A": [0.1, 0.21], "pairs_of_the_two_materials": {"N-Cu": {"shortest_A": 1.92, "within_2.44_A": {"per_nm2": 21.2, "mean_A": 2.09}}, "Ti-Cu": {"shortest_A": 2.8, "within_3.32_A": {"per_nm2": 25.4, "mean_A": 3.03}}}, "atoms_at_the_interface": {"lower TiN": {"N": {"atoms": 9, "mean_bader_charge_e": -1.5}}, "upper Cu": {"Cu": {"atoms": 13, "mean_bader_charge_e": 0.23}}}}, "the leads' deeper relaxed planes": {"lower TiN": {"Ti": {"atoms": 18, "mean_bader_charge_e": 1.93}, "N": {"atoms": 18, "mean_bader_charge_e": -1.81}}, "upper Cu": {"Cu": {"atoms": 26, "mean_bader_charge_e": 0.01}}}, "net_bader_charge_e_per_nm2": {"lower TiN": -4.5, "upper Cu": 4.5}}, "structure": {"about": "The relaxed slab. Its first 36 atoms and its next 26 are perfect crystal, which the lower and the upper lead continue.", "cell_A": [[9.0472, 0.0, 0.0], [-4.5236, 7.8351, 0.0], [0.0, 0.0, 33.0]], "atoms_A": [["Ti", 4.524, 2.612, 10.147], ["Ti", 3.016, 5.223, 10.147], ["Ti", 6.031, 0.0, 10.147], ["Ti", -1.508, 2.612, 10.147], ["Ti", -3.016, 5.223, 10.147], ["Ti", 0.0, 0.0, 10.147], ["Ti", 1.508, 2.612, 10.147], ["Ti", 0.0, 5.223, 10.147], ["Ti", 3.016, 0.0, 10.147], ["N", 4.524, 4.353, 8.931], ["N", 3.016, 6.964, 8.931], ["N", 6.031, 1.741, 8.931], ["N", -1.508, 4.353, 8.931], ["N", -3.016, 6.964, 8.931], ["N", 0.0, 1.741, 8.931], ["N", 1.508, 4.353, 8.931], ["N", 0.0, 6.964, 8.931], ["N", 3.016, 1.741, 8.931], ["Ti", 3.016, 3.482, 7.716], ["Ti", 1.508, 6.094, 7.716], ["Ti", 4.524, 0.871, 7.716], ["Ti", 6.031, 3.482, 7.716], ["Ti", 4.524, 6.094, 7.716], ["Ti", 7.539, 0.871, 7.716], ["Ti", 0.0, 3.482, 7.716], ["Ti", -1.508, 6.094, 7.716], ["Ti", 1.508, 0.871, 7.716], ["N", 3.016, 5.223, 6.5], ["N", 6.031, 0.0, 6.5], ["N", 4.524, 2.612, 6.5], ["N", -3.016, 5.223, 6.5], ["N", 0.0, 0.0, 6.5], ["N", -1.508, 2.612, 6.5], ["N", 0.0, 5.223, 6.5], ["N", 3.016, 0.0, 6.5], ["N", 1.508, 2.612, 6.5], ["Cu", -2.161, 5.033, 24.033], ["Cu", 4.45, 5.636, 24.033], ["Cu", 2.014, 6.239, 24.033], ["Cu", -0.422, 6.842, 24.033], ["Cu", -2.857, 7.444, 24.033], ["Cu", 8.278, 0.212, 24.033], ["Cu", 5.842, 0.815, 24.033], ["Cu", 3.406, 1.417, 24.033], ["Cu", 0.97, 2.02, 24.033], ["Cu", -1.465, 2.623, 24.033], ["Cu", 5.146, 3.225, 24.033], ["Cu", 2.71, 3.828, 24.033], ["Cu", 0.274, 4.431, 24.033], ["Cu", -0.77, 5.435, 26.109], ["Cu", -3.205, 6.038, 26.109], ["Cu", 3.406, 6.641, 26.109], ["Cu", 0.97, 7.243, 26.109], ["Cu", 3.058, 0.011, 26.109], ["Cu", 0.622, 0.614, 26.109], ["Cu", 7.234, 1.216, 26.109], ["Cu", 4.798, 1.819, 26.109], ["Cu", 2.362, 2.422, 26.109], ["Cu", -0.074, 3.024, 26.109], ["Cu", 6.538, 3.627, 26.109], ["Cu", 4.102, 4.23, 26.109], ["Cu", 1.666, 4.833, 26.109], ["N", -0.01, 1.735, 16.092], ["N", -1.499, 4.348, 16.082], ["N", -3.025, 6.963, 16.013], ["N", 3.019, 1.751, 16.014], ["N", 1.524, 4.345, 16.111], ["N", 0.006, 6.958, 16.009], ["N", 6.03, 1.755, 16.081], ["N", 4.523, 4.368, 16.113], ["N", 3.004, 6.958, 16.11], ["Ti", 7.542, 0.859, 15.105], ["Ti", 6.019, 3.484, 15.099], ["Ti", 4.526, 6.086, 15.071], ["Ti", 1.513, 0.868, 15.116], ["Ti", 0.008, 3.492, 15.108], ["Ti", -1.507, 6.098, 15.116], ["Ti", 4.52, 0.868, 15.116], ["Ti", 3.01, 3.485, 15.067], ["Ti", 1.514, 6.098, 15.074], ["N", -1.507, 2.612, 13.787], ["N", -3.016, 5.218, 13.778], ["N", -0.01, 0.005, 13.78], ["N", 1.502, 2.615, 13.78], ["N", 0.003, 5.214, 13.78], ["N", 3.015, 0.001, 13.766], ["N", 4.531, 2.619, 13.779], ["N", 3.016, 5.225, 13.781], ["N", 6.037, 0.004, 13.778], ["Ti", 6.033, 1.74, 12.57], ["Ti", 4.52, 4.357, 12.556], ["Ti", 3.016, 6.962, 12.558], ["Ti", 0.002, 1.746, 12.571], ["Ti", -1.511, 4.354, 12.57], ["Ti", -3.021, 6.967, 12.566], ["Ti", 3.02, 1.747, 12.566], ["Ti", 1.511, 4.356, 12.557], ["Ti", 0.001, 6.961, 12.567], ["N", 6.033, 3.481, 11.356], ["N", 4.527, 6.096, 11.352], ["N", 7.54, 0.873, 11.357], ["N", -0.002, 3.483, 11.357], ["N", -1.508, 6.096, 11.356], ["N", 1.509, 0.871, 11.356], ["N", 3.015, 3.479, 11.352], ["N", 1.505, 6.097, 11.353], ["N", 4.523, 0.87, 11.356], ["Cu", 2.653, 3.831, 17.827], ["Cu", 0.332, 4.436, 17.804], ["Cu", -2.071, 5.005, 17.857], ["Cu", 4.459, 5.582, 17.833], ["Cu", 2.037, 6.279, 17.835], ["Cu", -0.374, 6.882, 17.887], ["Cu", -2.863, 7.362, 17.885], ["Cu", 8.242, 0.154, 17.791], ["Cu", 5.8, 0.91, 17.854], ["Cu", 3.324, 1.439, 17.885], ["Cu", 0.894, 1.94, 17.85], ["Cu", -1.469, 2.622, 17.677], ["Cu", 5.101, 3.269, 17.796], ["Cu", 4.076, 4.21, 19.888], ["Cu", 1.656, 4.853, 19.89], ["Cu", -0.757, 5.441, 19.899], ["Cu", -3.201, 5.997, 19.901], ["Cu", 3.422, 6.63, 19.888], ["Cu", 0.986, 7.269, 19.9], ["Cu", 3.048, 0.007, 19.907], ["Cu", 0.611, 0.588, 19.896], ["Cu", 7.245, 1.222, 19.859], ["Cu", 4.77, 1.827, 19.896], ["Cu", 2.316, 2.425, 19.898], ["Cu", -0.1, 3.032, 19.862], ["Cu", 6.529, 3.599, 19.86], ["Cu", 5.488, 4.614, 21.963], ["Cu", 3.055, 5.23, 21.966], ["Cu", 0.62, 5.841, 21.973], ["Cu", -1.817, 6.433, 21.975], ["Cu", 4.8, 7.032, 21.972], ["Cu", 2.369, 7.645, 21.963], ["Cu", 4.445, 0.41, 21.974], ["Cu", 2.006, 1.012, 21.974], ["Cu", -0.425, 1.617, 21.959], ["Cu", 6.186, 2.212, 21.959], ["Cu", 3.74, 2.816, 21.972], ["Cu", 1.304, 3.429, 21.964], ["Cu", -1.126, 4.024, 21.959]]}, "run_times": ["r²SCAN relaxation of a bulk crystal, in our DFT code, 2 runs (1 to 2 atoms): 4 to 5 s each on 8 vCPUs (AMD EPYC).", "r²SCAN relaxation of the bulk crystals on their common plane lattice, in our DFT code (2 atoms): 20 s on 16 vCPUs (AMD EPYC).", "search for the stack's forms with the learned potentials PET-MAD-XS and PET-MAD, 2 runs (146 atoms): 698 to 781 s each on 16 vCPUs (AMD EPYC, Intel Xeon).", "r²SCAN relaxation of the stack, in our DFT code, 8 runs (143 to 146 atoms): 24 to 29 s each on one H200.", "r²SCAN single point of a strained bulk crystal, in our DFT code (1 atoms): 23 s on 16 vCPUs (AMD EPYC).", "r²SCAN single point, in our DFT code, 4 runs (65 to 146 atoms): 36 to 110 s each on one H200.", "r²SCAN relaxation of one of the parted halves, in our DFT code, 2 runs (65 to 81 atoms): 8 to 10 s each on one H200.", "PBEsol relaxation of a bulk crystal, in our DFT code (2 atoms): 9 s on 16 vCPUs (AMD EPYC).", "PBEsol relaxation of a bulk crystal, in our DFT code (1 atoms): 6 s on 8 vCPUs (AMD EPYC).", "PBEsol single point, in our DFT code, 3 runs (65 to 146 atoms): 16 to 40 s each on one H200.", "RPBE relaxation of a bulk crystal, in our DFT code (2 atoms): 11 s on 16 vCPUs (AMD EPYC).", "RPBE relaxation of a bulk crystal, in our DFT code (1 atoms): 6 s on 8 vCPUs (AMD EPYC).", "RPBE single point, in our DFT code, 3 runs (65 to 146 atoms): 18 to 43 s each on one H200.", "r²SCAN transmission in our DFT code, 2 runs (283 atoms): 120 to 132 s each on one H200.", "PBEsol transmission in our DFT code (283 atoms): 104 s on one H200.", "LAK transmission in our DFT code (283 atoms): 153 s on one H200."]}